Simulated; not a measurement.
{"title": "F• breaking the Ge–Ge back bond of (*Ge)₃GeBr, on Ge(111), with one Br on each top Ge atom", "sort": "a radical's attack on a back bond", "process": "chemical etching, by neutral molecules or atoms in a vacuum, with no ions, light or solvent", "equation": "(*Ge)₃GeBr + F(g) → Ge46–F73–Ge39, with the radical bridging the two atoms whose bond has parted", "notation": "A star marks an atom that is bound to the rest of the solid, a dot a dangling bond, and (g) one molecule or atom in the gas.", "surface": "Ge(111), with one Br on each top Ge atom. It was made from the H-ended face, with Br in place of each H.", "molecules": ["F, fluorine atom"], "series": [{"series": "A radical breaks one of a surface atom's bonds (the surface: Ge(111), with one Br on each top Ge atom; the site: 1; the bond: to *Ge (a back bond); the atom's end groups: Br; the atom's bonds to the solid: 3; the atom that the radical attacks: the reacting one)", "what_changes": "the etchant", "here": "F"}, {"series": "A radical breaks one of a surface atom's bonds (the etchant: F; the atom's end groups: Br; the atom's bonds to the solid: 3; the atom that the radical attacks: the reacting one; the kind of bond: one to the solid)", "what_changes": "the surface and its site", "here": "Ge(111), with one Br on each top Ge atom; site 1; (*Ge)₃GeBr; bond to *Ge (a back bond)"}, {"series": "A radical breaks one of a surface atom's bonds (the etchant: F; the surface: Ge(111), with one Br on each top Ge atom; the site: 1; the atom's end groups at first: Br; the atom that the radical attacks: the reacting one; the kind of bond: one to the solid; the earlier steps' gas: Br₂)", "what_changes": "the number of earlier steps on that atom", "here": "0, (*Ge)₃GeBr, bond to *Ge (a back bond)"}], "method": {"slab": "The slab was cut from the bulk crystal, with 3 bilayers and an H-capped back. The lowest bilayer and its H are held. For this record DFT relaxed all but the 27 held atoms of the slab's 72 (Ge₅₄H₉Br₉), in a periodic cell of 12.00 by 12.00 Å at 120° (1.25 nm²) that is 25 Å high.", "dft": "Plane-wave PAW DFT, with a cutoff of 570 eV (around which the plane waves fade out), a 2×2 mesh of k-points shifted from Γ by 0.5 and 0.5 of a step, Gaussian smearing of 0.01 eV and a dipole correction. Each gas is one molecule in a box, at the same cutoff. Structures were converged on r²SCAN+rVV10's own forces, to 0.03 eV/Å unless a doubt says otherwise, by our optimiser, in which a learned potential only chooses the next point. Each energy is then a single point with a search for lower electronic states, magnetic ones included. The values in HSE06-D3(BJ), rev-vdW-DF2 and RPBE are such single points on r²SCAN+rVV10's structures, and not those methods' own minima or saddles. RPBE has no dispersion term, so can put a state that dispersion binds, as it does a large adsorbed molecule, far too high.", "search": "Paths were searched with the potential PET-MAD (PET-MAD-S 1.6, learned from r²SCAN without spin), with D3(BJ) added. From 3 choices of reacting atoms it relaxed 80 poses with the bonds half made, tried to climb from 9 of them to saddles, and drove the bonds from 26 other starts, and found 0 paths. One of the lowest paths was then tried in DFT. Each saddle has a negative curvature in DFT, and was followed down on both sides. A lower path, or another reaction altogether, may exist. Any barrier between the gas and the path's start wasn't searched for in DFT. Beside those counts, a second search from 28 new starts, with another learned potential, offered DFT one further path. The path that is given came from it. Paths that begin after some other reaction were refused. The lowest product was also sought by a second search, from new starts. Products with no other broken bond were also sought from every side of the bond. In a further try DFT led the etchant to the bond along 5 open lines, which PET-MAD had helped to choose. On a line, one of the etchant's atoms was held near points 0.2 Å apart while the rest relaxed roughly, and was then let go. Saddles were sought freely from the humps of any line that ended as asked. Of 5 starts, 1 gave the step's new bonds with no other change, and 4 took the etchant to another atom or bond. DFT then repeated 3 refused starts, from this try or the earlier searches, with the same step at any atom that is equivalent by symmetry now counting. That gave no whole path that could be used.", "zero_point_terms": "They are harmonic, from the vibrations of 9 atoms at and around the reacting bonds, with all the others held.", "warnings": "The optimiser's points go through the program's interface for dynamics, which can warn of a trajectory's energy whenever the search jumps to an unrelated structure. A real change of electronic state at a given structure shows against its single point, and is then listed as a doubt."}, "known_errors": ["For five abstractions of H from silanes and germane by H or Br atoms in the gas, whose measured activation energies are 0.03 to 0.22 eV, r²SCAN+rVV10 and HSE06-D3(BJ) gave no barrier, and CCSD(T) on r²SCAN+rVV10's paths was 67% too low, so all missed our mark. The highest step of one atom's removal didn't predict the measured activation energies of eight whole etches of Si and SiO₂, and missed our mark. Three of those, all by halogens or their atoms, had a stage for which no path to a stable product was found, and the other five were off by 0.8 eV on average (about 80%).", "In a random 44 steps with a whole barrier, a harder search from another seed moved that by a mean 0.04 eV (3%), and lowered no highest saddle by over 0.05 eV, but in two it found only a barrier 0.3 or 0.5 eV (5 or 48%) higher. Of eight with a partial or stray path, it lowered one by 1.05 eV (75% of those barriers' mean). Of 11 with no barrier, it gave a saddle in one. ", "Energies are electronic ones, extrapolated to no smearing, with no zero-point, thermal or entropy terms and no spin–orbit coupling. They hold for this slab and coverage, and the slab's size wasn't varied for this case."], "doubts": ["Semilocal DFT spreads an unpaired electron too widely, which usually lowers a radical's barriers, and can remove them.", "Some of these results are doubtful; see the notes after them."], "reacting_bonds": {"mechanism_searched": "The radical binds to the reacting Ge atom, and the bond parts. An attack on the bond's other atom is another step.", "site_and_mechanism": "directly", "bonds_to_form": ["Ge46–F73"], "bonds_to_break": ["Ge46–Ge39"]}, "outcome": "One saddle was found on the path. The path's end lies 0.38 eV above the saddle, so the whole step needs more than its barrier. The step's largest rise is from the path's start to the path's end. The etchant first binds elsewhere (Ge48–F73), so the path starts from there.", "values": [{"quantity": "barrier, for a part of the step", "definition": "The energy of the saddle less that of the path's start.", "eV": {"r²SCAN+rVV10": 0.16, "HSE06-D3(BJ)": 0.19, "rev-vdW-DF2": 0.1, "RPBE": 0.11}, "agreement": "The slab's 3 methods with dispersion span 0.09 eV, or 56% of r²SCAN+rVV10's value.", "zero_point_term_to_add_eV": {"r²SCAN+rVV10": -0.02}}, {"quantity": "saddle's energy from the gas, for a part of the step", "definition": "The energy of the saddle less that of the reactants apart. It's negative where the saddle lies below the gas's level.", "eV": {"r²SCAN+rVV10": -2.46, "HSE06-D3(BJ)": -1.94, "rev-vdW-DF2": -2.9, "RPBE": -2.19}, "agreement": "The slab's 3 methods with dispersion agree on the sign, and span 0.96 eV, or 39% of r²SCAN+rVV10's value. RPBE, without dispersion, has the same sign as r²SCAN+rVV10.", "zero_point_term_to_add_eV": {"r²SCAN+rVV10": 0.03}}, {"quantity": "largest rise", "definition": "Each method's own largest rise from one state to a later one, between the reactants and the products, among the states that it calculated. In r²SCAN+rVV10 it's from the path's start to the path's end.", "eV": {"r²SCAN+rVV10": 0.54, "HSE06-D3(BJ)": 0.41, "rev-vdW-DF2": 0.59, "RPBE": 0.52}, "agreement": "The slab's 3 methods with dispersion span 0.18 eV, or 33% of r²SCAN+rVV10's value.", "zero_point_term_to_add_eV": {"r²SCAN+rVV10": 0.0}}, {"quantity": "reaction energy", "definition": "The energy of the path's end less that of the reactants apart. It's negative where the step releases energy. The product is the minimum in which this path ends, and may not be the lowest.", "eV": {"r²SCAN+rVV10": -2.09, "HSE06-D3(BJ)": -1.72, "rev-vdW-DF2": -2.42, "RPBE": -1.78}, "agreement": "The slab's 3 methods with dispersion agree on the sign, and span 0.70 eV, or 33% of r²SCAN+rVV10's value. RPBE, without dispersion, has the same sign as r²SCAN+rVV10.", "zero_point_term_to_add_eV": {"r²SCAN+rVV10": 0.04}}], "notes": ["Where two minima follow each other on the path, the saddle between them wasn't located. They can differ in conformation or in bonding.", "A separate search over sites and conformers found no product of this equation alone that lies more than 0.05 eV below this path's.", "No rate is given, since the barrier or the vibrations that were calculated don't support one."], "states": {"about": "All of these are r²SCAN+rVV10's, unless a key names another method. An atom's number is its place in the cell, and a bonded neighbour is any atom within about 1.3 times the sum of the covalent radii, which at a saddle can be a mere contact. Energies count from the surface before the step, with any arriving gas far away. An imaginary wavenumber is from DFT's curvature along a direction that the optimiser's model gave, so its size is a lower limit. Bader's charges are left out where their basins were doubtful, and on a slab with covalent bonds between like atoms, where their signs can mislead. Löwdin's are on another scale, and are too positive by the electrons that their orbitals miss, as their mean shows. Atoms' moments are Hirshfeld's. A slab's gap and edges are those of the whole thin slab at its k-points, surface states and underside included, so they aren't the material's own. Those points omit Γ, so they can overstate even the slab's gap, and serve only to compare states. The dipole is the whole cell's, and is positive where its positive end is on top.", "in_order": [{"state": "the surface before the step", "is": "a minimum", "lengths_Å": {"Ge46–Ge39": 2.44}, "bonded_neighbours_Å": {"Ge39": "Ge54 2.44, Ge46 2.44, Ge48 2.44, Ge30 2.45", "Ge46": "Br64 2.31, Ge39 2.44, Ge40 2.44, Ge37 2.44"}, "loewdin_charges_e": {"Ge39": -0.01, "Ge46": 0.26, "mean of all atoms": 0.03}, "gap_eV": {"r²SCAN+rVV10": 1.31, "HSE06-D3(BJ)": 1.69}, "band_edges_from_the_vacuum_eV": {"r²SCAN+rVV10": {"highest_filled": -5.82, "lowest_empty": -4.51}, "HSE06-D3(BJ)": {"highest_filled": -6.05, "lowest_empty": -4.36}}, "dipole_e_Å": -0.87}, {"state": "the arriving gas", "is": "an atom of F", "bonded_neighbours_Å": {"F73": "none"}, "loewdin_charges_e": {"F73": 0.0, "mean of all atoms": 0.0}, "moments_muB": {"molecule": 1.0, "F73": 1.0}}, {"state": "the path's start", "is": "a minimum", "energy_eV": -2.63, "lengths_Å": {"Ge46–F73": 2.75, "Ge46–Ge39": 2.46}, "bonded_neighbours_Å": {"Ge39": "Ge54 2.42, Ge48 2.44, Ge30 2.44, Ge46 2.46", "Ge46": "Br64 2.30, Ge37 2.43, Ge40 2.45, Ge39 2.46", "F73": "Ge48 1.85"}, "loewdin_charges_e": {"Ge39": -0.02, "Ge46": 0.31, "F73": -0.52, "mean of all atoms": 0.03}, "gap_eV": {"r²SCAN+rVV10": 0.0, "HSE06-D3(BJ)": 0.0}, "dipole_e_Å": -0.96, "other_bonds_since_the_reactants": "Ge48–F73 formed"}, {"state": "the saddle", "is": "a saddle", "energy_eV": -2.46, "lengths_Å": {"Ge46–F73": 2.08, "Ge46–Ge39": 2.45}, "angles_deg": {"Ge39–Ge46–F73": 76}, "imaginary_wavenumber_per_cm": 102, "bonded_neighbours_Å": {"Ge39": "Ge54 2.42, Ge30 2.43, Ge48 2.43, Ge46 2.45", "Ge46": "F73 2.08, Br64 2.31, Ge40 2.45, Ge39 2.45, Ge37 2.54", "F73": "Ge46 2.08, Ge48 2.18"}, "loewdin_charges_e": {"Ge39": -0.01, "Ge46": 0.47, "F73": -0.53, "mean of all atoms": 0.03}, "gap_eV": {"r²SCAN+rVV10": 0.0, "HSE06-D3(BJ)": 0.0}, "dipole_e_Å": -0.98, "other_bonds_since_the_reactants": "Ge48–F73 formed"}, {"state": "intermediate 1", "is": "a minimum", "energy_eV": -2.53, "lengths_Å": {"Ge46–F73": 1.87, "Ge46–Ge39": 2.46}}, {"state": "the path's end", "is": "a minimum", "energy_eV": -2.09, "lengths_Å": {"Ge46–F73": 1.79, "Ge46–Ge39": 3.13}, "bonded_neighbours_Å": {"Ge39": "F73 2.34, Ge30 2.42, Ge48 2.43, Ge54 2.43", "Ge46": "F73 1.79, Br64 2.30, Ge40 2.47, Ge37 2.47", "F73": "Ge46 1.79, Ge39 2.34"}, "loewdin_charges_e": {"Ge39": 0.06, "Ge46": 0.67, "F73": -0.44, "mean of all atoms": 0.03}, "moments_muB": {"cell": 1.0, "Ge39": 0.39}, "gap_eV": {"r²SCAN+rVV10": 0.4, "HSE06-D3(BJ)": 0.72}, "dipole_e_Å": -0.89, "other_bonds_since_the_reactants": "Ge39–F73 formed"}]}, "structures": {"about": "Positions in Å of the reacting groups and the atoms that hold them, with the vacuum along +z. The minima and saddles are r²SCAN+rVV10's. The slab is periodic in its plane, so two bonded atoms may be printed a cell apart.", "the path's start": "Ge30 4.00 4.60 11.63; Ge37 2.00 8.12 14.05; Ge39 3.95 4.62 14.07; Ge40 6.00 8.04 14.11; Ge46 3.96 6.94 14.89; Ge48 5.99 3.83 15.16; Ge54 1.97 3.45 14.84; Br64 3.78 7.04 17.18; F73 6.03 5.49 15.96", "the saddle": "Ge30 3.98 4.61 11.60; Ge37 2.18 8.01 14.12; Ge39 3.93 4.57 14.03; Ge40 6.04 8.08 14.08; Ge46 4.21 6.78 15.04; Ge48 5.96 3.65 15.00; Ge54 1.94 3.44 14.83; Br64 3.70 7.12 17.27; F73 5.80 5.68 15.79", "the path's end": "Ge30 4.00 4.59 11.53; Ge37 2.00 8.09 14.17; Ge39 4.01 4.64 13.95; Ge40 6.02 8.10 14.17; Ge46 4.01 7.40 15.41; Ge48 5.98 3.51 14.82; Ge54 2.04 3.51 14.82; Br64 4.01 8.15 17.58; F73 4.01 5.72 16.02"}, "notes_on_the_results": {"doubts": ["Ge46–Ge39 parted between intermediate 1 and the path's end, where no saddle was located, so the saddles given are those of other parts of the step.", "One of the potential's lowest adsorbed complexes reacted as DFT relaxed it, by this step or another, so there may be a way with no barrier.", "In the path's start, the saddle and intermediate 1 the total moment doesn't fit the number of electrons, since levels are partly filled over the k-points. That is no true spin state of one reacting site.", "The program warned of the electronic state or energy of the path's end (changed spin)."]}, "run_times": ["r²SCAN+rVV10 relaxation, with the learned potential PET-MAD choosing the steps, 9 runs (72 to 73 atoms): 64 to 2,197 s each on 16 vCPUs (AMD EPYC, AMD EPYC 9755, Intel Xeon, Intel Xeon 6975P-C).", "r²SCAN+rVV10 single point, with a search for lower electronic states, 13 runs (72 to 73 atoms): 94 to 1,174 s each on 16 vCPUs (AMD EPYC, AMD EPYC 9755, Intel Xeon, Intel Xeon 6975P-C, Intel Xeon Platinum 8375C).", "search for the step's paths with the learned potential PET-MAD and D3(BJ) (73 atoms): 1,946 s on 16 vCPUs (Intel Xeon).", "starts for a second search with the learned potential PET-MAD and D3(BJ) (73 atoms): 81 s on 8 vCPUs (AMD EPYC).", "searches for saddles and their ends with a learned potential, and not DFT (73 atoms): 124 s on one shared H100.", "single points on a second search's paths with the learned potential PET-MAD and D3(BJ) (73 atoms): 35 s on 4 vCPUs (AMD EPYC).", "r²SCAN+rVV10 relaxation of a molecule in the DFT code, with the learned potential PET-MAD choosing the steps (1 atoms): 19 s on 8 vCPUs (AMD EPYC).", "r²SCAN+rVV10 single point of a molecule in the DFT code, with a search for lower electronic states (1 atoms): 22 s on 8 vCPUs (AMD EPYC).", "r²SCAN+rVV10 search for saddles and their ends in the DFT code, with the learned potential PET-MAD choosing the steps, 2 runs (73 atoms): 10,105 to 15,630 s each on 16 vCPUs (Intel Xeon, Intel Xeon 6975P-C).", "search for the lowest product with the learned potential PET-MAD and D3(BJ) (73 atoms): 134 s on 16 vCPUs (Intel Xeon).", "first guesses at the step's saddles with the learned potential PET-MAD and D3(BJ) (73 atoms): 62 s on 16 vCPUs (Intel Xeon).", "relaxations with a learned potential, and not DFT (73 atoms): 23 s on one shared H100.", "checks of the proposed structures with the learned potential PET-MAD and D3(BJ) (73 atoms): 14 s on 8 vCPUs (Intel Xeon).", "rev-vdW-DF2 single point of a molecule in the DFT code, with a search for lower electronic states (1 atoms): 17 s on 8 vCPUs (AMD EPYC).", "RPBE single point of a molecule in the DFT code, with a search for lower electronic states (1 atoms): 8 s on 8 vCPUs (AMD EPYC).", "HSE06-D3(BJ) single point of a molecule in the DFT code, with a search for lower electronic states (1 atoms): 10 s on 8 vCPUs (AMD EPYC).", "rev-vdW-DF2 single point, with a search for lower electronic states (72 atoms): 196 s on 16 vCPUs (Intel Xeon).", "RPBE single point, with a search for lower electronic states (72 atoms): 107 s on 16 vCPUs (Intel Xeon).", "HSE06-D3(BJ) single point, with a search for lower electronic states (72 atoms): 25 s on one H100.", "rev-vdW-DF2 single points on 3 structures in the DFT code, with a search for lower electronic states (73 atoms): 435 s on 16 vCPUs (AMD EPYC).", "RPBE single points on 3 structures in the DFT code, with a search for lower electronic states (73 atoms): 730 s on 16 vCPUs (Intel Xeon).", "HSE06-D3(BJ) single points on 3 structures in the DFT code, with a search for lower electronic states (73 atoms): 87 s on one H100.", "r²SCAN+rVV10 force constants by finite differences in the DFT code, 4 runs (72 to 73 atoms): 716 to 2,256 s each on 16 vCPUs (AMD EPYC, Intel Xeon).", "r²SCAN+rVV10 force constants by finite differences in the DFT code (1 atoms): 24 s on 8 vCPUs (AMD EPYC).", "search for open lines to the bond with the learned potential PET-MAD and D3(BJ) (73 atoms): 302 s on 16 vCPUs (Intel Xeon).", "r²SCAN+rVV10 search for a direct attack in the DFT code, with the learned potential PET-MAD choosing the steps, 8 runs (73 atoms): 2,423 to 7,510 s each on 16 vCPUs (AMD EPYC, Intel Xeon).", "search for an intact product with the learned potential PET-MAD and D3(BJ) (73 atoms): 228 s on 16 vCPUs (AMD EPYC)."]}